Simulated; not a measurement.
{"formula": "ZrI2", "space_group": "P-1", "property": "relaxed structure and formation energy", "method": {"name": "r²SCAN+rVV10", "program": "our DFT code", "known_error": "On layered crystals in our tests, it missed measured formation enthalpies by 0.08 eV per atom and volumes by 1.9% on average. Its competing phases and elements may have used any of our builds. Put on one zero, their energies agreed within 0.13 meV per atom in nine of ten, but about one magnetic run in fifty ended in another state."}, "notes": ["A learned potential took the relaxation's first steps, and DFT finished it. No distortion of lower symmetry was looked for, except any that an order of spins or orbitals brings, so the crystal may be unstable against one.", "The values with spin–orbit coupling rest on a further run, with no atom moved and the spins started along c. All the others leave it out. In our tests on six compounds, our DFT code and VASP differed by 0.01 eV per atom on average in the coupling's effect on the formation energy.", "The hull is built from a list of measured and predicted phases of these elements, in the same method. Most of those were relaxed by a learned potential and then loosely by DFT, which in a few left the potential's cell as it was.", "In our tests the cohesive energies of 22 transition metals missed by 0.4 eV per atom on average, and a compound carries its elements' errors in proportion.", "A label such as Zr1 counts that element's sites, in the structure's order.", "Without a U, the gap in r²SCAN+rVV10 of a compound with moments on an open d shell can be several times too narrow.", "r²SCAN+rVV10 can choose the wrong magnetic order, or give one to a crystal that really has none."], "caution": "Some of these results are doubtful; see the notes after them.", "values": {"formation_energy_eV_per_atom": -0.988, "energy_above_hull_meV_per_atom": 59, "cohesive_energy_eV_per_atom": 3.95, "band_gap_eV": 0.69, "gap_is_direct": false, "least_direct_gap_eV": 0.73, "density_g_per_cm3": 5.54, "volume_Å3_per_atom": 34.47, "magnetic_order": "antiferromagnetic", "kind_of_order_is_decided_in_this_method": false, "net_moment_μB_per_formula_unit": 0.0, "formation_energy_with_spin_orbit_eV_per_atom": -0.973, "band_gap_with_spin_orbit_eV": 0.69, "dimensions_of_bonding": 2, "is_polar": false, "nearest_neighbours_Å": {"Zr–I": 2.86}, "neighbours": {"Zr1": "5 I (4 at 2.91 to 3.00 and 1 at 3.90 Å) and 4 Zr (3 at 3.14 and 1 at 3.15 Å) [4 more I at 4.51 to 4.59 Å]", "Zr2 and Zr3": "5 I at 2.86 to 3.25 Å and 4 Zr at 3.14 to 3.46 Å", "I1": "3 Zr (1 at 2.89, 1 at 2.93 and 1 at 3.90 Å, the nearest two 66° apart)", "I2, I5 and I6": "2 Zr at 2.86 to 2.91 Å (66 to 73° apart)", "I3 and I4": "3 Zr at 2.93 to 3.25 Å"}, "lowest_mixture_of_other_formulas": [{"formula": "Zr2I3", "space_group": "C2/m", "share_of_atoms": 0.556, "formation_energy_eV_per_atom": -0.903, "structure_is_from": "Alexandria"}, {"formula": "ZrI3", "space_group": "Pmmn", "share_of_atoms": 0.444, "formation_energy_eV_per_atom": -1.113, "structure_is_from": "the Materials Project"}], "energy_above_that_mixture_meV_per_atom": 8}, "measured": ["Measured on ZrI2 (α (β-MoTe2 type), P21/m): band gap 0.1 eV (approximate, electrical).", "Measured on ZrI2 (phase not stated): formation enthalpy -259 kJ/mol (298 K).", "Measured on ZrI2 (phase not stated): formation enthalpy -259.41 kJ/mol (298 K).", "Measured on ZrI2 (P21/m): volume 31.61 Å³/atom (diffraction)."], "structure": {"cell": {"a": 9.008, "b": 9.078, "c": 9.195, "alpha": 107.22, "beta": 107.54, "gamma": 107.25}, "sites": [["Zr", "2i", 0.0258, 0.078, 0.2358], ["Zr", "2i", 0.099, 0.2939, 0.0335], ["Zr", "2i", 0.2958, 0.0324, 0.0966], ["I", "2i", 0.0769, 0.224, 0.6982], ["I", "2i", 0.144, 0.4455, 0.3738], ["I", "2i", 0.2337, 0.685, 0.0796], ["I", "2i", 0.3082, 0.9218, 0.769], ["I", "2i", 0.3745, 0.1466, 0.4476], ["I", "2i", 0.4634, 0.3831, 0.1543]], "relaxed_in": "r²SCAN+rVV10", "before_relaxation": {"source": "a calculated one from the Materials Project", "space_group": "R-3", "cell": {"a": 14.786, "c": 10.254}, "sites": [["Zr", "18f", 0.0397, 0.1399, 0.3685], ["I", "18f", 0.0285, 0.5884, 0.1649], ["I", "18f", 0.051, 0.1766, 0.8212]]}}, "notes_on_the_results": {"notes": ["As its structure relaxed, its spins took another pattern, or gathered on other atoms, than in any order that was first compared. In most such crystals with a gap, another of our runs found a state with parallel spins that lay nearly as low, or lower. So its lead over parallel spins may not measure their coupling, and the kind of order isn't decided.", "The crystal's relaxation began in space group R-3 with 18 atoms in the primitive cell, and didn't keep that symmetry.", "Through its 5 I, each Zr shares an edge with 1 Zr, and corners with 6 Zr (Zr–I–Zr 64 to 174°).", "The strongest bonds, judged by their lengths, form layers, and the shortest contact between those is Zr–I at 3.90 Å.", "The formation energy is relative to ω-Zr (lower in r²SCAN+rVV10 than its usual form) and solid I₂.", "The crystal lies 59 meV per atom above another structure of this formula, a measured one (COD 1537359) in space group P2_1/m. That structure has a formation energy of −1.048 eV per atom and 32.2 Å³ per atom, and is listed with 12 atoms in its primitive cell. On its own mesh of k-points, that structure's gap is 0.3 eV in r²SCAN+rVV10 (a full calculation, which looks between those k-points, may find it up to 1 eV narrower, or closed).", "Against the structure on which the magnetic orders were first compared, the lowest one's relaxation strains the crystal by up to 1.7% and shifts atoms by up to 0.34 Å.", "The band gap is indirect, from a point near k = (0.03, 0.37, −0.57) to the zone-boundary point k = (0.5, 0, 0). The least direct gap lies at the zone-boundary point k = (0.5, 0, 0). Here k is in the reciprocal axes of the conventional cell."]}, "run_times": {"relaxation_and_ground_state": ["Our DFT code, r²SCAN+rVV10 single point, 18 runs (spin-polarised): from 6 s (18 atoms, 32 k-points, light settings) to 1.8 min (18 atoms, 3×3×3 k-mesh, light settings) on 16 vCPUs, summing to 9.3 min.", "Our DFT code, r²SCAN+rVV10 single point (18 atoms, 3×3×3 k-mesh, light settings): 15 s on 4 vCPUs (Intel Xeon).", "Our DFT code, r²SCAN+rVV10 relaxation, 7 runs (18 atoms, spin-polarised): from 21 s (4×4×4 k-mesh, 2 steps) to 1.7 min (28 k-points, 10 steps) on 16 vCPUs, summing to 6.4 min.", "Our DFT code, r²SCAN+rVV10 single point with band energies, 4 runs (18 atoms, spin-polarised): from 1.8 min (3×3×3 k-mesh, bands at 15 k-points) to 5.4 min (4×4×4 k-mesh, bands at 154 k-points) on 16 vCPUs (Intel Xeon), summing to 12 min.", "Our DFT code, r²SCAN+rVV10+SOC single point with band energies (18 atoms, 3×3×3 k-mesh, bands at 15 k-points): 3.8 min on 16 vCPUs (Intel Xeon).", "Together these used 8.4 vCPU-hours."]}}